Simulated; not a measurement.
{"film": "hydrogenated amorphous silicon nitride (SiN:H) with 20% H", "gas": "O₂", "method": "Plane-wave PAW DFT in VASP 6.6.1, at Γ, in fixed periodic cells with one neutral molecule or atom of the gas. The learned potential PET-MAD-S 1.6, with D3, proposed the sites and paths, and chose the optimiser's steps. It knows no spin, so it was shown N₂ in place of O₂. The search can therefore miss places where O₂ takes an electron from the film or reacts with it. Any structure here was then relaxed on r²SCAN+rVV10's own forces, with a cutoff of 400 eV and VASP's standard PAW datasets for most non-metals. Those settings also gave the vibrations, and leave multiple bonds such as N₂'s about 1% too long. Energies are single points at those structures, with more accurate datasets and a cutoff of 600 eV, in r²SCAN+rVV10, rev-vdW-DF2, PBE0-D3(BJ) and r²SCAN. The last lacks long-range dispersion, and any of them may prefer another site or path than the first's. O₂ is held in its triplet. Energies have no zero-point or thermal term, unless they say so.", "cells": "The film is modelled by 5 periodic cells, with no surface, which were chosen from 12 for a low energy and a wide gap. Each was built from chosen groups, with no dangling bond, by Wooten, Winer and Weaire's bond switching on our own rough springs, at a chosen 2.5 g/cm³, so its chemistry is assumed, and a deposited film has more defects. The learned potential PET-MAD-S 1.6 then relaxed each, with or without a brief anneal, and kept whichever of 40 or more local disturbances lowered it, and r²SCAN+rVV10 relaxed it to zero stress. Relaxing them left one twofold N, in the fourth. This case tried 5 of them, with their atoms relaxed again in VASP.", "check_against_measurements": "This case has no verdict of its own. r²SCAN+rVV10's medians, with zero-point energy, were compared with measurements by marks that were set beforehand. For He, Ne, H₂, O₂, Ar and N₂ in plain, melt-quenched amorphous SiO₂ they're 0.07 eV from silica glass's heats of solution on average, and five bind too strongly. That passes the mark of 0.1 eV, but is 64% of their mean size, so it shows little more than that they're small. SiO₂ of ordinary density that was built by bond switching does the same.", "known_errors": "These are in r²SCAN+rVV10, with percentages of the values' mean size. A case's cells scatter by 0.12 eV (33%) on average, as a standard deviation, so a median of five is itself rough. In cells of 22 films, nearly all of light elements, eight k-points, relaxing at the final settings, or single points in a second code (our DFT code) each moved the value by at most 0.006 eV (under 2%) on average, as did eight copies of the cell with one molecule, in the learned potential. A harder search from another seed found a site more than 0.05 eV lower in 1 of 30 cells, by 0.38 eV (57% of that one).", "film_alone": {"atoms_in_a_cell": {"Si": 44, "N": 62, "H": 26}, "density_g_per_cm3": 2.52, "median_gap_at_Γ_eV": {"r²SCAN+rVV10": 4.0, "rev-vdW-DF2": 3.49, "PBE0-D3(BJ)": 5.73, "r²SCAN": 4.16}}, "definitions": "A cell's energy of solution is that of moving one molecule or atom from the vacuum to the lowest site found in that cell, and is negative where it binds. The gas has to stay whole, with no new covalent bond, though it may bind to a metal's ion, and H₂O, NH₃, HF and H₂ to any cation. The potential relaxed it from dozens of starts in each cell, and r²SCAN+rVV10 from the lowest few of those. A real film also has rare sites that cells so small lack, which could hold the first of a gas more tightly. The gas's vibrations are harmonic, with the film held. One whose force constant is negative or under 0.05 eV/Å² is listed as soft, and is raised to that wherever it's used. The film's strain energy is that of its atoms as they stand, with the gas taken away, minus the relaxed film's. Two of the film's atoms count as bonded up to 0.33 Å beyond their covalent radii's sum, but not a metal to a metal, Si or Ge, nor two cations that only share an edge. A bond is listed as broken or made only if their distance also changes by more than 0.5 Å.", "cells_with_a_value": 5, "free_gas_in_r²SCAN+rVV10": {"bonds_Å": [1.224], "wavenumbers_per_cm": [1640]}, "median_energy_of_solution_eV": {"r²SCAN+rVV10": -0.07, "rev-vdW-DF2": 0.02, "PBE0-D3(BJ)": 0.07, "r²SCAN": 0.21}, "methods_with_dispersion_agree": {"on_the_sign": false, "spread_eV": 0.14, "as_a_percent_of_r²SCAN+rVV10's": 200}, "r²SCAN+rVV10's_median_with_the_gas's_zero-point_energy_eV": -0.03, "by_cell": {"cell 1": {"energy_above_the_free_gas_eV": {"r²SCAN+rVV10": -0.07, "rev-vdW-DF2": 0.02, "PBE0-D3(BJ)": 0.07, "r²SCAN": 0.21}, "r²SCAN+rVV10": {"zero-point_energy_above_the_free_gas's_eV": 0.03, "gas's_wavenumbers_per_cm": [50, 100, 130, 150, 170, 1590], "gas's_bonds_Å": [1.227], "nearest_contacts_Å": "O···H 2.39, O···H 2.40, O···H 2.40, O···H 2.45, O···H 2.47, O···H 2.50", "gas's_Bader_charge": -0.08, "gas's_share_of_its_free_spin": 0.97, "from_its_centre_to_the_untouched_film's_nearest_atom_Å": 2.2, "film's_largest_move_Å": "H 0.20", "film's_strain_energy_eV": 0.05, "film's_bonds_changed": "none", "gas's_atoms_from_its_centre_Å": "O -0.25 -0.02 0.56; O 0.25 0.02 -0.56", "film's_atoms_within_4_Å_of_that_centre": "H -0.18 2.36 -0.35; H 2.10 0.40 1.13; H -0.24 -2.51 0.45; H -1.98 -1.65 0.22; H -2.69 0.40 0.55; N 0.67 -2.71 0.04; N -1.12 2.71 -0.19; H 0.90 0.26 -2.86; N -1.75 1.12 -2.40; H -1.07 1.25 2.74; Si -2.39 2.02 -1.07; Si 3.15 -0.61 1.03; N -3.27 0.91 -0.10; H 2.92 2.05 -0.04; H 2.82 1.39 -1.76; N -1.88 1.83 2.50; N 3.47 -1.01 -0.64; H 1.05 -1.75 3.11; Si -1.52 3.16 1.41; N 0.97 1.05 -3.51; Si 0.73 -3.46 -1.50; H -1.65 -1.65 3.09; N 2.65 -2.03 1.95; Si -0.53 1.89 -3.39; Si 1.96 -3.26 1.00; N -0.67 -3.01 -2.48"}}, "cell 2": {"energy_above_the_free_gas_eV": {"r²SCAN+rVV10": 0.1, "rev-vdW-DF2": 0.18, "PBE0-D3(BJ)": 0.27, "r²SCAN": 0.38}, "r²SCAN+rVV10": {"zero-point_energy_above_the_free_gas's_eV": 0.04, "gas's_wavenumbers_per_cm": [60, 130, 140, 180, 230, 1530], "gas's_bonds_Å": [1.234], "nearest_contacts_Å": "O···H 1.89, O···H 2.18, O···H 2.28, O···H 2.48, O···H 2.54, O···H 2.57", "gas's_Bader_charge": -0.13, "gas's_share_of_its_free_spin": 0.94, "from_its_centre_to_the_untouched_film's_nearest_atom_Å": 2.03, "film's_largest_move_Å": "H 0.33", "film's_strain_energy_eV": 0.08, "film's_bonds_changed": "none", "gas's_atoms_from_its_centre_Å": "O 0.08 0.40 0.46; O -0.08 -0.40 -0.46", "film's_atoms_within_4_Å_of_that_centre": "H -0.54 1.99 -0.37; H -1.57 0.17 1.87; H 2.18 -1.12 0.43; H 0.20 -2.19 1.23; H 1.51 -0.15 -2.08; N 2.32 -0.84 1.41; H -1.86 -2.18 0.05; N -0.58 2.70 -1.09; N -2.14 0.76 -2.02; N -2.11 -0.65 2.11; Si 1.13 -1.71 2.27; N 1.20 -0.50 -2.98; H 0.67 2.18 2.33; H 2.20 2.26 -0.94; N -2.86 1.66 0.60; Si -2.92 -1.50 0.83; H 0.63 -3.34 -1.13; N 0.25 -0.83 3.49; Si -3.37 0.94 -0.85; H -2.35 0.07 -2.74; Si -1.44 2.22 -2.49; H -3.26 1.17 1.41; N -3.88 -0.66 -0.47; Si 0.83 -2.24 -3.17"}}, "cell 3": {"energy_above_the_free_gas_eV": {"r²SCAN+rVV10": 0.15, "rev-vdW-DF2": 0.26, "PBE0-D3(BJ)": 0.26, "r²SCAN": 0.42}, "r²SCAN+rVV10": {"zero-point_energy_above_the_free_gas's_eV": 0.04, "gas's_wavenumbers_per_cm": [90, 110, 140, 160, 170, 1570], "gas's_bonds_Å": [1.229], "nearest_contacts_Å": "O···H 2.15, O···H 2.24, O···H 2.25, O···H 2.31, O···H 2.33, O···H 2.52", "gas's_Bader_charge": -0.09, "gas's_share_of_its_free_spin": 0.97, "from_its_centre_to_the_untouched_film's_nearest_atom_Å": 2.13, "film's_largest_move_Å": "H 0.18", "film's_strain_energy_eV": 0.07, "film's_bonds_changed": "none", "gas's_atoms_from_its_centre_Å": "O 0.33 0.23 0.46; O -0.33 -0.23 -0.46", "film's_atoms_within_4_Å_of_that_centre": "H 1.12 -1.80 -0.68; H 0.81 1.16 -1.83; H -1.51 0.12 1.88; H -1.34 2.08 0.07; H 0.05 1.03 2.54; H -2.48 0.10 -1.24; N 1.15 2.09 -1.55; N -1.56 2.47 -0.85; H 2.78 0.11 1.24; Si -2.39 -1.05 1.93; N -2.86 -0.81 -1.49; N -1.77 -2.54 1.22; N 2.66 0.99 1.76; H -0.61 -1.77 -2.85; Si 1.73 -3.12 -0.50; N 0.06 -2.01 3.01; Si -0.16 3.28 -1.55; N 0.60 1.41 3.30; Si -0.33 -3.30 1.91; H 1.04 -1.82 3.23"}}, "cell 4": {"energy_above_the_free_gas_eV": {"r²SCAN+rVV10": -0.34, "rev-vdW-DF2": -0.32, "PBE0-D3(BJ)": -0.26, "r²SCAN": -0.11}, "r²SCAN+rVV10": {"zero-point_energy_above_the_free_gas's_eV": 0.01, "gas's_wavenumbers_per_cm": ["soft", 40, 50, 70, 90, 1620], "gas's_bonds_Å": [1.226], "nearest_contacts_Å": "O···H 2.61, O···H 2.76, O···H 2.86, O···H 3.02, O···H 3.02, O···H 3.06", "gas's_Bader_charge": -0.03, "gas's_share_of_its_free_spin": 0.99, "from_its_centre_to_the_untouched_film's_nearest_atom_Å": 2.55, "film's_largest_move_Å": "H 0.06", "film's_strain_energy_eV": 0.0, "film's_bonds_changed": "none", "gas's_atoms_from_its_centre_Å": "O 0.03 0.10 -0.60; O -0.03 -0.10 0.60", "film's_atoms_within_4_Å_of_that_centre": "H -0.69 -2.41 -0.68; H -0.84 2.81 0.61; H 0.41 3.09 -0.86; H -0.26 1.36 2.93; H -2.96 1.16 0.74; H 1.60 -1.81 2.20; N 2.58 2.06 0.40; N -1.05 -3.16 -0.08; H -0.97 -2.70 1.93; H 3.07 0.46 -1.59; H 1.71 1.28 2.86; N -3.11 -1.58 -1.08; H -2.78 -1.73 -2.03; N 1.15 -2.65 2.56; Si 2.84 1.65 2.04; H 3.38 -1.90 0.20; Si -2.76 -2.74 0.17; N -3.72 1.19 0.06; N -3.23 -1.67 1.48"}}, "cell 5": {"energy_above_the_free_gas_eV": {"r²SCAN+rVV10": -0.34, "rev-vdW-DF2": -0.33, "PBE0-D3(BJ)": -0.28, "r²SCAN": -0.12}, "r²SCAN+rVV10": {"zero-point_energy_above_the_free_gas's_eV": 0.01, "gas's_wavenumbers_per_cm": ["soft", 30, 40, 40, 60, 1630], "gas's_bonds_Å": [1.224], "nearest_contacts_Å": "O···H 2.55, O···H 2.68, O···H 3.02, O···H 3.24, O···H 3.33, O···H 3.40", "gas's_Bader_charge": -0.03, "gas's_share_of_its_free_spin": 0.99, "from_its_centre_to_the_untouched_film's_nearest_atom_Å": 3.02, "film's_largest_move_Å": "H 0.02", "film's_strain_energy_eV": 0.0, "film's_bonds_changed": "none", "gas's_atoms_from_its_centre_Å": "O 0.14 0.56 0.20; O -0.14 -0.56 -0.20", "film's_atoms_within_4_Å_of_that_centre": "H -2.63 0.74 -1.30; H -1.06 -2.93 -0.45; H 1.00 3.00 -0.48; H -0.94 0.95 -3.14; N -2.64 -0.43 2.30; H 0.89 -3.10 1.53; H 1.92 1.79 -2.47; N 2.47 -1.19 -2.46; N 2.77 1.54 -1.96; H 1.80 -1.02 -3.22; H 1.95 2.76 1.91; H -2.15 -2.12 -2.53"}}}, "run_times": ["r²SCAN+rVV10 relaxation and vibrations of the free gas, in VASP (2 atoms): 442 s on 16 vCPUs (AMD EPYC).", "single points in r²SCAN+rVV10, then rev-vdW-DF2, then r²SCAN, then PBE0-D3(BJ), in VASP, 15 runs (2 to 134 atoms): 340 to 3,588 s each on 16 vCPUs (AMD EPYC, Intel Xeon).", "r²SCAN+rVV10 relaxation of the film alone, in VASP, 7 runs (132 atoms): 137 to 338 s each on 16 vCPUs (AMD EPYC, Intel Xeon).", "the search for sites and paths with the learned potential PET-MAD-S 1.6, 5 runs (134 atoms): 3,244 to 6,746 s each on 16 vCPUs (AMD EPYC).", "r²SCAN+rVV10 relaxation of the gas at a site, in VASP, 11 runs (134 atoms): 334 to 1,682 s each on 16 vCPUs (AMD EPYC, Intel Xeon).", "r²SCAN+rVV10 search for the saddle at a top, in VASP, 10 runs (134 atoms): 725 to 3,179 s each on 16 vCPUs (AMD EPYC, Intel Xeon).", "r²SCAN+rVV10 relaxations from both sides of the highest top, in VASP, 4 runs (134 atoms): 2,316 to 4,530 s each on 16 vCPUs (AMD EPYC, Intel Xeon).", "single points in r²SCAN+rVV10, in VASP, 9 runs (132 atoms): 184 to 363 s each on 16 vCPUs (AMD EPYC, Intel Xeon).", "r²SCAN+rVV10 vibrations of the gas in the held film, in VASP, 9 runs (134 atoms): 1,099 to 1,561 s each on 16 vCPUs (AMD EPYC, Intel Xeon)."]}